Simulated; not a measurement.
{"formula": "Cs3K2HgF9", "space_group": "P-3m1", "property": "band gap", "method": {"name": "HSE06, without phonons or spin–orbit coupling, but for the values that name the coupling", "program": "dft", "known_error": "We have no test on such magnets, and in our tests on 44 magnetic insulators of 3d metals HSE06 missed the measured gap by 0.7 eV on average."}, "notes": ["The least direct gap is taken within one spin.", "HSE06's band edges were sought on its k-mesh, at points where the ground state's bands lie at or near their edges, and where its own levels pointed to a narrower gap. So a place that symmetry doesn't fix is usually taken from those bands, and is only rough.", "That is with the moments along c, and is only an estimate, since a magnet's band edges may be other states in the two methods.", "Coordinates of k are in the reciprocal axes of the conventional cell.", "The remaining notes are on the crystal's structure and ground state.", "r²SCAN can choose the wrong magnetic order, or give one to a crystal that really has none."], "structure": {"cell": {"a": 6.743, "c": 8.212}, "sites": [["Cs", "1a", 0, 0, 0], ["Cs", "2d", "1/3", "2/3", 0.2692], ["K", "2d", "1/3", "2/3", 0.8133], ["Hg", "1b", 0, 0, 0.5], ["F", "3e", 0.5, 0, 0], ["F", "6i", 0.1449, 0.8551, 0.6485]], "relaxed_in": "r²SCAN", "starting_structure": "a calculated one from the Alexandria database"}, "values": {"band_gap_eV": 1.11, "gap_type": "indirect, but nearly direct", "valence_top_at": "Γ", "conduction_bottom_at": "near k = (0, 0.33, 0.33)", "least_direct_gap_eV": 1.13, "least_direct_gap_at": "near k = (0, 0.33, 0.33)", "band_gap_with_spin_orbit_eV": 1.09, "sizes_of_the_largest_moments_within_atomic_spheres_μB": {"Hg": 0.59, "F": 0.24}}, "ground_state": {"method": "r²SCAN", "program": "dft", "energy_above_hull_meV_per_atom": 18, "band_gap_eV": 0.24, "band_gap_with_spin_orbit_eV": 0.22, "magnetic_order": "ferromagnetic"}, "notes_on_the_results": {"notes": ["Both edges belong to the minority spin.", "The gap with spin–orbit coupling is HSE06's, less the 0.02 eV that the coupling takes from the gap in r²SCAN on this structure.", "The coupling changes the ground state's gap by at most a third, and on average narrows its direct gaps by under a third of the least one, so the bands are taken not to be inverted by it."]}, "run_times": {"this_property": ["HSE06 single point with band energies, 2 runs (15 atoms, 18 k-points, spin-polarised): 25 s (bands at 2 k-points) and 56 s (bands at 10 k-points) on 16 vCPUs."]}}